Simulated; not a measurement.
{"formula": "Mn2SnF6", "space_group": "P-31m", "property": "band gap", "method": {"name": "HSE06, without phonons or spin–orbit coupling, but for the values that name the coupling", "program": "dft", "known_error": "We have no test on such salts of divalent manganese, and in our tests on ten ionic halides without moments, to which it gave 4 to 6 eV, HSE06 was 1.1 to 2.6 eV narrower than the measured band gap."}, "notes": ["Whether the gap is direct is judged in the zone of the magnetic cell, which is twice as large as the crystal's primitive cell and folds its bands.", "Excitations within a partly filled d shell can absorb light far below this gap.", "That is with the moments along c, and is only an estimate, since a magnet's band edges may be other states in the two methods.", "The remaining notes are on the crystal's structure and ground state.", "r²SCAN+U can choose the wrong magnetic order, or give one to a crystal that really has none."], "caution": "The crystal's structure or ground state is in some doubt; see the notes after the results.", "structure": {"cell": {"a": 5.593, "c": 4.993}, "sites": [["Mn", "2c", "1/3", "2/3", 0], ["Sn", "1b", 0, 0, 0.5], ["F", "6k", 0.3547, 0, 0.2231]], "relaxed_in": "r²SCAN+U (U = 1.7 eV on Mn)", "starting_structure": "a calculated one from the Alexandria database"}, "values": {"band_gap_eV": 4.44, "gap_type": "indirect", "least_direct_gap_eV": 4.87, "band_gap_with_spin_orbit_eV": 4.41, "sizes_of_the_largest_moments_within_atomic_spheres_μB": {"Mn": 4.28}}, "ground_state": {"method": "r²SCAN+U", "program": "dft", "energy_above_hull_meV_per_atom": 68, "band_gap_eV": 3.51, "band_gap_with_spin_orbit_eV": 3.48, "magnetic_order": "antiferromagnetic", "kind_of_order_is_decided_in_this_method": false}, "notes_on_the_results": {"notes": ["The gap with spin–orbit coupling is HSE06's, less the 0.03 eV that the coupling takes from the gap in r²SCAN+U on this structure.", "The remaining notes are on the crystal's structure and ground state.", "The magnetic order is undecided, since the lowest states are too close to rank with confidence.", "The gap depends on the order: in r²SCAN+U and on the same k-points, another state, with a net moment of 10.0 μB per formula unit, has a gap that is 0.46 eV narrower."]}, "run_times": {"this_property": ["HSE06 single point with band energies (18 atoms, 32 k-points, bands at 1 k-point, spin-polarised): 42 s on 16 vCPUs (AMD EPYC)."]}}